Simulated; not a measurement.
{"formula": "I", "space_group": "Cmce", "property": "the elastic constants, and the bulk, shear and Young's moduli, in HSE06+D3", "method": {"name": "small strains in HSE06, starting from the crystal as relaxed in HSE06+D3", "program": "dft", "run_in": "HSE06+D3", "as_run": ["The DFT code strained the relaxed crystal in HSE06+D3. Its stresses are corrected for a coarse k-mesh by runs of r²SCAN+rVV10."], "by_quantity": ["bulk modulus: HSE06+D3, Hill's mean"], "in_general": "The crystal is relaxed in HSE06, with D3 dispersion if its ground state is in HSE06+D3 or has layers, chains or molecules, and strained slightly along each independent direction, in its magnetic order. Each cell's atoms are relaxed on a coarse k-mesh, and r²SCAN's change of stress on a fine one corrects for that, except in magnetic, correlated or nearly gapless insulators. The moduli are Hill's means at 0 K. The DFT code relaxes the crystal and each strained cell's atoms, and gives the stresses. Our own scripts combine them and fit the constants."}, "notes": ["The DFT code strained the relaxed crystal in HSE06+D3. Its stresses are corrected for a coarse k-mesh by runs of r²SCAN+rVV10."], "caution": "Some of these results are doubtful; see the notes after them.", "values": {"bulk_modulus_in_HSE06+D3_in_GPa": 14, "shear_modulus_in_HSE06+D3_in_GPa": 10, "Young's_modulus_in_HSE06+D3_in_GPa": 24}, "structure": {"cell": {"a": 7.13, "b": 4.528, "c": 9.64}, "sites": [["I", "8f", 0, 0.1592, 0.1197]], "relaxed_in": "HSE06+D3", "starting_structure": "a measured one from the Crystallography Open Database"}, "notes_on_the_results": {"notes": ["Elastic constants in GPa (atoms relaxed under strains of about 1%, x along a and y in the plane of a and b): C₁₁ = 21.2, C₁₂ = 4.6, C₁₃ = −1.3, C₂₂ = 23.1, C₂₃ = 22.7, C₃₃ = 47.1, C₄₄ = 29.7, C₅₅ = 4.5, C₆₆ = 8.6.", "A polycrystal, by Hill's mean: bulk modulus 14.4 GPa, shear modulus 10.0 GPa, Young's modulus 24.4 GPa, Poisson's ratio 0.22. The crystal is so anisotropic that the mean is only a rough guide, since Reuss's and Voigt's bounds put the shear modulus between 7.1 and 12.9 GPa.", "Held at the hybrid's lattice and not its own, and with its atoms relaxed, r²SCAN+rVV10 gives a bulk modulus of 18.7 GPa and a shear modulus of 11.2 GPa."]}, "run_times": {"this_calculation": ["r²SCAN+rVV10 relaxation in a fixed cell for the elastic constants, 7 runs (4 atoms, 147 k-points): from 40 s to 74 s (both of those: 4 steps) on 4 vCPUs, summing to 7.3 min.", "HSE06+D3 relaxation in a fixed cell for the elastic constants, 6 runs (4 atoms, 30 k-points): from 74 s to 2.9 min (both of those: 3 steps) on 16 vCPUs, summing to 11 min.", "r²SCAN+rVV10 single point for the elastic constants, 12 runs (4 atoms): from 8 s (30 k-points) to 16 s (147 k-points) on 4 vCPUs, summing to 2.5 min.", "Together these used 3.6 vCPU-hours."]}}